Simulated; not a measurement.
{"formula": "KAg2AsSe3S", "space_group": "Cm", "property": "spin–orbit splittings at the band edges", "method": {"name": "r²SCAN with spin–orbit coupling", "program": "dft", "known_error": "In our tests on 11 semiconductors with no atom heavier than tellurium, r²SCAN's split-off energies were typically 5% under the measured ones (in Carrier and Wei, arXiv:cond-mat/0403409), while its gaps are usually too narrow, and its spin splittings have had only one test against measurement (Sakano et al., arXiv:1205.3005)."}, "notes": ["The bands, and so the gap, were made self-consistent with spin–orbit coupling, with no atom moved.", "Coordinates of k are in the reciprocal axes of the conventional cell.", "The remaining notes are on the crystal's structure and ground state.", "r²SCAN+rVV10 puts Cu's and Ag's filled d levels too high, so such a compound's gap is typically 0.6 to 1.1 eV too narrow, and can close."], "caution": "Some of these results are doubtful; see the notes after them.", "structure": {"cell": {"a": 8.626, "b": 9.684, "c": 6.566, "beta": 132.13}, "sites": [["K", "2a", 0, 0, 0], ["Ag", "4b", -0.009, 0.2602, 0.422], ["As", "2a", 0.5011, 0, -0.0263], ["Se", "2a", 0.1377, 0, 0.6117], ["Se", "4b", 0.1293, 0.3004, -0.0693], ["S", "2a", 0.5816, 0, 0.3682]], "relaxed_in": "r²SCAN+rVV10", "starting_structure": "a calculated one from the Open Quantum Materials Database"}, "values": {"r²SCAN_gap_without_the_coupling_eV": 0.68, "r²SCAN_gap_with_the_coupling_eV": 0.67, "valence_top_at": "near k = (0.99, 0, −0.49)", "conduction_bottom_at": "Γ", "valence_spin_splitting_meV": 4, "valence_spin_splitting_coefficient_α_eV_Å": 0.15, "conduction_spin_splitting_meV": 0, "conduction_spin_splitting_coefficient_α_eV_Å": 0.12}, "ground_state": {"method": "r²SCAN+rVV10", "program": "dft", "energy_above_hull_meV_per_atom": 20, "magnetic_order": "none"}, "notes_on_the_results": {"notes": ["r²SCAN's gap with the coupling, 0.67 eV, is well under HSE06's with spin–orbit coupling, 1.26, which can make the spin splittings many times too large.", "Without the coupling, neither edge is a threefold level that lies clear of the other bands, so no split-off energy is given.", "Spins at the valence edge: the band's two branches lie 3.6 meV apart. The edge lies 0.012 Å⁻¹ from the zone-boundary point k = (1, 0, −0.5), where time reversal makes them meet, and under 1 meV higher than the band there. Near that point they part by 2αk, with a linear coefficient α of 0.15 eV Å roughly along [0 0 1], 0.10 along [0 1 0], and next to nothing at right angles to both. The spins mix Rashba's pattern with Dresselhaus's. Their component along any one axis makes up at most 71% of their squared length, with each direction of k weighted by its splitting squared. Rashba's pattern makes up 65% of the spins' squared length, with the same weights.", "Spins at the conduction edge: the band's two branches lie within 1 meV of each other. Near Γ they part by 2αk, with a linear coefficient α of 0.12 eV Å across [1 0 −3] and next to nothing along it. The spins mix Rashba's pattern with Dresselhaus's. Their component along any one axis makes up at most 52% of their squared length, with each direction of k weighted by its splitting squared. Rashba's pattern makes up 61% of the spins' squared length, with the same weights.", "The remaining notes are on the crystal's structure and ground state.", "The crystal's relaxation moved far from the starting structure."]}, "run_times": {"this_property": ["r²SCAN single point, 2 runs (8 atoms): 10 s (48 k-points) and 25 s (192 k-points) on 4 vCPUs (Intel Xeon).", "r²SCAN single point with band energies (8 atoms, 5×5×5 k-mesh, bands at 180 k-points): 9 s on 16 vCPUs (AMD EPYC).", "r²SCAN single point with band energies, 2 runs (8 atoms, 5×5×5 k-mesh, bands at 22 k-points): 15 to 19 s each on 4 vCPUs (Intel Xeon).", "r²SCAN+SOC single point with band energies (8 atoms, 75 k-points, with a search for the band edges over many further k-points): 44 s on 16 vCPUs (Intel Xeon).", "Together these used 19 vCPU-minutes."]}}